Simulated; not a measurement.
{"formula": "C6H6MnN4S2", "space_group": "P2_1/c", "property": "magnetic ground state among collinear orders", "method": {"name": "r²SCAN+rVV10", "program": "dft", "known_error": "On insulators without a U in our tests, it told rightly whether a magnet has a net moment or is an antiferromagnet in 124 of 135, missed measured ordered moments by 0.4 μB on average, and gave an order to 9 of 22 that really have none. Its competing phases and elements may have used any of our builds. Put on one zero, their energies agreed within 0.13 meV per atom in nine of ten, but about one magnetic run in fifty ended in another state."}, "notes": ["The moments are spins alone, and a site's is that within a sphere whose radius is about 0.4 of its atom's shortest bond.", "Without a U, the gap in r²SCAN+rVV10 of a compound with moments on an open d shell can be several times too narrow."], "caution": "Some of these results are doubtful; see the notes after them.", "structure": {"cell": {"a": 8.885, "b": 8.873, "c": 13.722, "beta": 113.6}, "sites": [["Mn", "4e", 0.0146, 0.0496, 0.3884], ["C", "4e", 0.1383, 0.7203, 0.3463], ["C", "4e", 0.1416, 0.6068, 0.609], ["C", "4e", 0.2069, 0.0424, 0.1117], ["C", "4e", 0.3069, 0.0928, 0.6041], ["C", "4e", 0.3512, 0.2952, 0.8887], ["C", "4e", 0.4828, 0.7461, 0.5849], ["N", "4e", 0.0908, 0.727, 0.6056], ["N", "4e", 0.1072, 0.6577, 0.8657], ["N", "4e", 0.167, 0.0543, 0.5638], ["N", "4e", 0.2168, 0.1678, 0.3652], ["H", "4e", 0.1311, 0.1248, 0.1304], ["H", "4e", 0.2082, 0.0693, 0.0343], ["H", "4e", 0.332, 0.0472, 0.1727], ["H", "4e", 0.3968, 0.6694, 0.0358], ["H", "4e", 0.4615, 0.6405, 0.5403], ["H", "4e", 0.4649, 0.729, 0.6584], ["S", "4e", 0.1795, 0.5498, 0.3211], ["S", "4e", 0.4944, 0.1465, 0.6519]], "relaxed_in": "r²SCAN+rVV10", "starting_structure": "a measured one from the Crystallography Open Database"}, "values": {"magnetic_order": "antiferromagnetic", "kind_of_order_is_decided_in_this_method": true, "net_moment_μB_per_formula_unit": 0.0, "site_moments_μB": {"Mn": [4.06, -4.06]}, "list_of_orders": [{"order": "spins opposed in all of the Mn–Mn pairs at 3.34 Å, all at 5.76 Å and none at 7.97 Å", "energy_meV_per_magnetic_atom": -15.8}, {"order": "the ground state's order (spins opposed in all of the Mn–Mn pairs at 3.34 Å, all at 5.76 Å and all at 7.97 Å)", "energy_meV_per_magnetic_atom": -15.7}, {"order": "spins opposed in all of the Mn–Mn pairs at 3.34 Å, half at 5.76 Å and none at 7.97 Å", "energy_meV_per_magnetic_atom": -12.7}, {"order": "spins opposed in all of the Mn–Mn pairs at 3.34 Å, half at 5.76 Å and all at 7.97 Å", "energy_meV_per_magnetic_atom": -12.7}, {"order": "parallel spins", "energy_meV_per_magnetic_atom": 0}]}, "ground_state": {"method": "r²SCAN+rVV10", "program": "dft", "energy_above_hull_meV_per_atom": 245}, "notes_on_the_results": {"notes": ["By their coarse meshes of k-points, the list's energies can be several meV off.", "Its volume ends 5% smaller than in the measured structure from which it began. The calculation leaves out thermal and zero-point expansion.", "Spins are opposed in all of the Mn–Mn pairs at 3.30 Å. The spins form alternating (1 0 −2) layers, 3.0 to 3.3 Å apart.", "This is the lowest state found from 13 collinear starts. The list's distances and energies, per Mn, are from rougher runs with fewer k-points, on the structure relaxed from parallel spins. With the two compared states relaxed and with the full k-points, this state lies 17.1 meV per Mn below parallel spins. The list leaves out further states, from −9.4 up."]}}